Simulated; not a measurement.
{"formula": "MgNiP", "space_group": "P-62m", "property": "relaxed structure and formation energy", "method": {"name": "r²SCAN", "program": "dft", "known_error": "On compounds other than oxides and halides in our tests, it missed measured formation enthalpies by 0.06 eV per atom and volumes by 1.6% on average. Its competing phases and elements may have used any of our builds. Put on one zero, their energies agreed within 0.13 meV per atom in nine of ten, but about one magnetic run in fifty ended in another state."}, "notes": ["A learned potential took the relaxation's first steps, and DFT finished it. No distortion of lower symmetry was looked for, except any that an order of spins or orbitals brings, so the crystal may be unstable against one.", "The hull is built from a list of measured and predicted phases of these elements, in the same method. Most of those were relaxed by a learned potential and then loosely by DFT, which in a few left the potential's cell as it was.", "In our tests the cohesive energies of 22 transition metals missed by 0.4 eV per atom on average, and a compound carries its elements' errors in proportion.", "The states at the Fermi level are averaged over about 0.1 eV.", "A label such as P1 counts that element's sites, in the structure's order.", "The formation energy is relative to hcp Mg, ferromagnetic fcc Ni and black P (measured enthalpies usually start from red P or else from white P, which lies higher)."], "caution": "Some of these results are doubtful; see the notes after them.", "structure": {"cell": {"a": 6.106, "c": 3.725}, "sites": [["Mg", "3f", 0.4222, 0, 0], ["Ni", "3g", 0.7606, 0, 0.5], ["P", "1a", 0, 0, 0], ["P", "2d", "1/3", "2/3", 0.5]], "relaxed_in": "r²SCAN", "before_relaxation": {"source": "a calculated one from the Alexandria database", "space_group": "P-62m", "cell": {"a": 6.133, "c": 3.77}, "sites": [["Mg", "3f", 0.4229, 0, 0], ["Ni", "3g", 0.7598, 0, 0.5], ["P", "1a", 0, 0, 0], ["P", "2d", "1/3", "2/3", 0.5]]}}, "values": {"formation_energy_eV_per_atom": -0.629, "energy_above_hull_meV_per_atom": 47, "cohesive_energy_eV_per_atom": 3.88, "band_gap_eV": 0.0, "states_at_fermi_level_per_eV_per_atom": 0.47, "unenhanced_sommerfeld_coefficient_mJ_per_K2_per_mol_of_atoms": 1.11, "density_g_per_cm3": 4.72, "volume_Å3_per_atom": 13.36, "magnetic_order": "none", "dimensions_of_bonding": 3, "is_polar": false, "nearest_neighbours_Å": {"Ni–P": 2.37, "Mg–P": 2.58}, "neighbours": {"Mg": "5 P (1 at 2.58 and 4 at 2.61 Å) and 6 Ni (2 at 2.78 and 4 at 2.91 Å)", "Ni": "4 P at 2.37 Å, 2 Ni at 2.53 Å and 6 Mg (2 at 2.78 and 4 at 2.91 Å) [NiP₄ tetrahedron, angles 96 to 114°]", "P1": "6 Ni at 2.37 Å and 3 Mg at 2.58 Å", "P2": "3 Ni at 2.37 Å and 6 Mg at 2.61 Å [PNi₃Mg₆ tricapped trigonal prism]"}, "shortest_distances_of_other_pairs_Å": {"Mg–Mg": 3.16}, "lowest_mixture_of_other_formulas": [{"formula": "Mg2Ni7P4", "space_group": "Pmn2_1", "share_of_atoms": 0.481, "formation_energy_eV_per_atom": -0.593, "structure_is_by_analogy": true}, {"formula": "Mg3P2", "space_group": "Ia-3", "share_of_atoms": 0.37, "formation_energy_eV_per_atom": -0.824, "structure_is_from": "the Materials Project"}, {"formula": "MgNi2P", "space_group": "Pnma", "share_of_atoms": 0.148, "formation_energy_eV_per_atom": -0.576, "structure_is_from": "the Materials Project"}], "energy_above_that_mixture_meV_per_atom": 47}, "notes_on_the_results": {"notes": ["Through its 5 P, Mg shares edges with 6 Mg and 6 Ni, and corners with 10 Mg (Mg–P–Mg 120 to 139°) and 6 Ni. Through its 4 P, Ni shares edges with 6 Mg and 2 Ni, and corners with 6 Mg and 10 Ni (Ni–P–Ni 104 to 144°).", "Another structure of this formula, one from OQMD in space group Pnma, lies 24 meV per atom below the crystal. That structure has a formation energy of −0.653 eV per atom and 13.4 Å³ per atom, and is listed with 12 atoms in its primitive cell. On its own mesh of k-points, that structure's gap is zero in r²SCAN.", "No lower state came from starting with parallel or opposed spins."]}, "run_times": {"relaxation_and_ground_state": ["The learned potential PET-OMat, first guess at the structure, which DFT may not use (9 atoms): 9 s on 4 vCPUs (Intel Xeon).", "r²SCAN single point, 8 runs: from 15 s (9 atoms, 360 k-points, light settings) to 38 s (18 atoms, 180 k-points, spin-polarised, light settings) on 4 vCPUs (Intel Xeon), summing to 3.3 min.", "r²SCAN single point, 3 runs (18 atoms, 180 k-points, spin-polarised, light settings): 10 to 24 s each on 16 vCPUs, summing to 52 s.", "r²SCAN relaxation (9 atoms, 360 k-points, 6 steps): 23 s on 4 vCPUs (Intel Xeon).", "r²SCAN relaxation (9 atoms, 832 k-points, 5 steps): 9 s on 16 vCPUs (Intel Xeon).", "r²SCAN single point with band energies (9 atoms, 539 k-points, bands at 180 k-points): 9 s on 16 vCPUs (Intel Xeon).", "Together these used 34 vCPU-minutes."]}}